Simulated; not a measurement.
{"formula": "UIn3", "space_group": "Pm-3m", "property": "surface energy and work function", "of": {"face": "(1 0 0)", "terminations": ["2 In, with UIn at 2.32 Å beneath it as cut", "UIn, with 2 In at 2.32 Å beneath it as cut"]}, "method": {"name": "r²SCAN on a slab", "program": "dft", "known_error": "In our r²SCAN tests on four faces of Fe and Ni, work functions were 0.25 to 1.0 eV too low, and Fe's mean surface energy matched measurement; other magnets' are untested."}, "notes": ["The slab was started in the crystal's magnetic order, and no other was tried at the face.", "Its f electrons can settle in other orbitals than the crystal's, which isn't checked directly. In our tests that moved a metal's surface energy by about 0.1 J/m², and made an oxide's far too high.", "The surface stress is rough: in our test on one face of a metal, it went from 0.8 to 1.9 N/m with the mesh and the thickness.", "The moments are sizes, for each element's outermost atoms, however deep those lie. Each is within a sphere whose radius is about 0.4 of its atom's shortest bond, so a change in that bond at the face changes the value by that alone.", "The cut breaks 18.7 In–In (3.27 Å) and 18.7 U–In (3.27 Å) bonds per nm², for the two new faces together.", "The slab's two sides differ, so its energy and stress are their means, and any pair of numbers is in the order of the terminations.", "The slab is bare and stoichiometric. A learned potential (PET-OMat) chose its cut and starting positions, from which r²SCAN relaxed it, with its middle held. A reconstruction may have been missed, and no other thickness was tried.", "The values leave out spin–orbit coupling.", "The remaining notes are on the crystal's structure and ground state.", "A partly filled 5f shell has several states in r²SCAN, and a calculation can end in one that is up to 0.1 eV per atom above the lowest, with another gap and another ranking of the magnetic orders. In our tests, r²SCAN's volumes for metals with moments on uranium ran from 4% too small to 7% too large.", "DFT can miss strong correlation in the 5f bands of uranium, so the real states at the Fermi level may be quite different.", "r²SCAN can give a metal moments that are too large, or that the real one lacks, and can choose the wrong order."], "caution": "Some of these results are doubtful; see the notes after them.", "structure": {"cell": {"a": 4.63}, "sites": [["U", "1a", 0, 0, 0], ["In", "3c", 0, 0.5, 0.5]], "relaxed_in": "r²SCAN", "starting_structure": "a measured one from the Crystallography Open Database", "slab": {"atoms": 24, "thickness_A": 13.9, "surface_cell": {"a": 6.55, "b": 6.55, "gamma": 90.0}}}, "values": {"mean_surface_energy_J_per_m2": 1.03, "work_function_eV": [4.11, 3.25], "mean_tensile_surface_stress_averaged_over_directions_N_per_m": 1.2, "outer_atoms_move_out_from_slab_middle_A": [{"In": 0.07}, {"U": 0.0, "In": 0.0}], "moment_within_spheres_of_topmost_atoms_μB": [{"U": 2.67}, {"U": 2.82}], "their_moment_within_spheres_in_the_crystal_μB": [{"U": 2.56}, {"U": 2.56}]}, "ground_state": {"method": "r²SCAN", "program": "dft", "energy_above_hull_meV_per_atom": 0, "magnetic_order": "antiferromagnetic"}, "notes_on_the_results": {"notes": ["Those differ slightly, which adds to the error of any difference between the runs, and can by itself fail a check.", "The remaining notes are on the crystal's structure and ground state.", "The ground state's moments on uranium are the spins alone, without the orbital moments that spin–orbit coupling brings. The real moments on uranium, and their order, may be quite different, and in many such metals they vanish."]}, "run_times": {"this_property": ["The learned potential PET-OMat, first guess at the structure, which DFT may not use (8 atoms): 12 s on 4 vCPUs (Intel Xeon).", "The learned potential PET-OMat, screening and relaxations of candidate slabs, 3 runs (at most 96 atoms): from 18 s (1 face) to 66 s (9 faces) on 16 vCPUs (AMD EPYC), summing to 1.8 min.", "r²SCAN relaxation in a fixed cell, 3 runs (spin-polarised, cell with vacuum): from 3.3 min (16 atoms, 36 k-points, 5 steps) to 20 min (32 atoms, 24 k-points, 5 steps) on 16 vCPUs (Intel Xeon), summing to 32 min.", "r²SCAN single point, 3 runs (spin-polarised, cell with vacuum): from 2.9 min (16 atoms, 81 k-points) to 16 min (32 atoms, 54 k-points) on 16 vCPUs (Intel Xeon), summing to 24 min.", "r²SCAN single point, 2 runs (8 atoms, spin-polarised): 1.8 min (1,053 k-points) and 2.9 min (1,080 k-points) on 4 vCPUs (Intel Xeon).", "r²SCAN single point, 2 runs (spin-polarised): 32 s (8 atoms, 1,134 k-points) and 3.0 min (32 atoms, 54 k-points, cell with vacuum) on 16 vCPUs (Intel Xeon).", "r²SCAN relaxation in a fixed cell (32 atoms, 24 k-points, spin-polarised, cell with vacuum, 7 steps): 3.2 min on 16 vCPUs (Intel Xeon).", "Together these used 18 vCPU-hours.", "These runs were for 4 cuts of its faces together."]}}